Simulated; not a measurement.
{"formula": "InAlSe2", "space_group": "I4/mcm", "property": "Bader charges", "method": {"name": "r²SCAN+rVV10, with Bader's analysis of the density", "program": "our DFT code", "known_error": "In our tests on over 100 crystals, our DFT code's and VASP's mean charges of an element differed by 0.01 e in the median, and by about 0.3 e at most, in perchlorates, where our DFT code's match a calculation with all the electrons."}, "notes": ["A Bader charge is not an oxidation state: in a salt it's usually smaller, and in an alloy it also counts how the atoms share the space.", "Our own script averages the atoms' charges, and gives any maximum of the density on a bond between two like atoms of a non-metal or metalloid to those atoms.", "Electrons between the atoms, as in an electride, count as an atom's unless the density has a maximum there."], "structure": {"cell": {"a": 8.172, "c": 6.008}, "sites": [["In", "4c", 0, 0, 0], ["Al", "4b", 0, 0.5, 0.25], ["Se", "8h", 0.1608, 0.6608, 0]], "relaxed_in": "r²SCAN+rVV10", "starting_structure": "a calculated one from the Open Quantum Materials Database"}, "values": {"mean_charges_e": {"In": 0.57, "Al": 2.23, "Se": -1.4}, "mean_basin_volumes_Å3": {"In": 25.4, "Al": 5.9, "Se": 34.5}}, "ground_state": {"method": "r²SCAN+rVV10", "program": "our DFT code", "energy_above_hull_meV_per_atom": 0, "magnetic_order": "none"}, "notes_on_the_results": {"notes": ["The remaining notes are on the crystal's structure and ground state.", "An estimate puts this formula's other structure higher. It rests on a stored DFT result in our DFT code's r²SCAN, shifted by a fit to the scale of our DFT code's r²SCAN+rVV10. Only the shift depends on a structure that a learned potential relaxed."]}, "run_times": {"this_property": ["Our DFT code, r²SCAN+rVV10 single point with Bader charges (8 atoms, 8×8×8 k-mesh): 24 s on 4 vCPUs (AMD EPYC)."]}}